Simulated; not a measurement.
{"formula": "CaCuGeO4·H2O", "space_group": "P2_1/c", "property": "magnetic ground state among collinear orders", "method": {"name": "r²SCAN", "program": "dft", "known_error": "On insulators without a U in our tests, it told rightly whether a magnet has a net moment or is an antiferromagnet in 124 of 135, missed measured ordered moments by 0.4 μB on average, and gave an order to 9 of 22 that really have none. Its competing phases and elements may have used any of our builds. Put on one zero, their energies agreed within 0.13 meV per atom in nine of ten, but about one magnetic run in fifty ended in another state."}, "notes": ["The moments are spins alone, and a site's is that within a sphere whose radius is about 0.4 of its atom's shortest bond.", "A label such as Cu1 counts that element's sites, in the structure's order."], "caution": "Some of these results are doubtful; see the notes after them.", "structure": {"cell": {"a": 5.138, "b": 16.113, "c": 5.491, "beta": 102.44}, "sites": [["Ca", "4e", 0.1508, 0.1773, 0.3428], ["Cu", "2a", 0, 0, 0], ["Cu", "2d", 0.5, 0, 0.5], ["Ge", "4e", 0.4853, 0.1116, 0.9667], ["O", "4e", 0.138, 0.7085, 0.8699], ["O", "4e", 0.1642, 0.6053, 0.4692], ["O", "4e", 0.3394, 0.0487, 0.1725], ["O", "4e", 0.3422, 0.0865, 0.6563], ["O", "4e", 0.4001, 0.2115, 0.0433], ["H", "4e", 0.1367, 0.6677, 0.7359], ["H", "4e", 0.3189, 0.736, 0.9041]], "relaxed_in": "r²SCAN", "starting_structure": "a calculated one from the Materials Project"}, "values": {"magnetic_order": "antiferromagnetic", "kind_of_order_is_decided_in_this_method": true, "net_moment_μB_per_formula_unit": 0.0, "site_moments_μB": {"Cu1": [0.65, -0.65], "Cu2": [0.65, -0.65], "O2": [0.06, -0.06], "O4": [0.06, -0.06]}, "list_of_orders": [{"order": "the ground state's order (spins opposed in all of the Cu1–Cu2 pairs at 3.32 Å, none at 4.15 Å and half at 8.47 Å)", "energy_meV_per_magnetic_atom": -19.6}, {"order": "spins opposed in all of the Cu1–Cu2 pairs at 3.32 Å, all at 4.15 Å and all at 8.47 Å", "energy_meV_per_magnetic_atom": -17.5}, {"order": "spins opposed in all of the Cu1–Cu2 pairs at 3.32 Å, all at 4.15 Å and none at 8.47 Å", "energy_meV_per_magnetic_atom": -17.5}, {"order": "spins opposed in all of the Cu1–Cu2 pairs at 3.32 Å, all at 4.15 Å and half at 8.47 Å", "energy_meV_per_magnetic_atom": -17.5}, {"order": "parallel spins", "energy_meV_per_magnetic_atom": 0}]}, "ground_state": {"method": "r²SCAN", "program": "dft", "energy_above_hull_meV_per_atom": 0}, "notes_on_the_results": {"notes": ["By their coarse meshes of k-points, the list's energies can be several meV off.", "Spins are opposed in all of the Cu1–Cu2 pairs at 3.33 Å and in none at 4.14 Å. The spins form (101) layers 1.7 Å apart, two up and two down.", "This is the lowest state found from 17 collinear starts. The list's distances and energies, per Cu, are from rougher runs with fewer k-points, on the structure relaxed from parallel spins. With the two compared states relaxed and with the full k-points, this state lies 21 meV per Cu below parallel spins. The list leaves out further states, from −11.2 up.", "Without a U, the gap in r²SCAN of a compound with moments on an open d shell can be several times too narrow."]}}